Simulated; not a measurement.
{"formula": "YNi2B2", "space_group": "C2/c", "property": "surface energy and work function", "of": {"face": "(1 0 1)", "termination": "NiB, with Y at 0.21 Å beneath it as cut"}, "method": {"name": "r²SCAN on a slab", "program": "dft", "known_error": "In our r²SCAN tests, work functions were 0.2 eV too low on average and up to 0.7 (37 faces of 16 crystals), and five elements' mean surface energies within 21% of measurement; compounds' are untested."}, "notes": ["The slab has no spin, so any moment that Ni would take up at the face is left out.", "The surface stress is rough: in our test on one face of a metal, it went from 0.8 to 1.9 N/m with the mesh and the thickness.", "The cut breaks 22.3 Y–Ni (2.95 to 3.31 Å), 16.7 Ni–B (2.01 to 2.05 Å), 11.1 Y–B (2.69 to 2.80 Å), 2.8 Ni–Ni (2.44 Å) and 2.8 Y–Y (3.62 Å) bonds per nm², for the two new faces together.", "The slab is bare and stoichiometric. A learned potential (PET-OMat) chose its cut and starting positions, from which r²SCAN relaxed it. A reconstruction may have been missed, and no other thickness was tried."], "structure": {"cell": {"a": 8.372, "b": 5.287, "c": 6.796, "beta": 126.96}, "sites": [["Y", "4e", 0, 0.1181, 0.25], ["Ni", "8f", 0.125, 0.406, 0.7005], ["B", "8f", 0.1708, 0.3258, 0.0265]], "relaxed_in": "r²SCAN", "starting_structure": "a calculated one from the Materials Project", "slab": {"atoms": 70, "thickness_A": 11.7, "surface_cell": {"a": 5.29, "b": 13.59, "gamma": 90.0}}}, "values": {"surface_energy_J_per_m2": 2.37, "work_function_eV": 3.84, "tensile_surface_stress_averaged_over_directions_N_per_m": 1.7, "outer_atoms_move_out_from_slab_middle_A": {"B": -0.07, "Ni": -0.1}}, "ground_state": {"method": "r²SCAN", "program": "dft", "energy_above_hull_meV_per_atom": 0, "magnetic_order": "none"}, "run_times": {"this_property": ["The learned potential PET-OMat, first guess at the structure, which DFT may not use (10 atoms): 8 s on 4 vCPUs (Intel Xeon).", "The learned potential PET-OMat, screening and relaxations of candidate slabs, 3 runs (at most 112 atoms): from 47 s (1 face) to 4.0 min (15 faces) on 16 vCPUs (AMD EPYC), summing to 5.7 min.", "r²SCAN relaxation in a fixed cell, 3 runs (cell with vacuum): from 41 s (30 atoms, 48 k-points, 5 steps) to 2.2 min (60 atoms, 30 k-points, 8 steps) on 16 vCPUs (AMD EPYC), summing to 4.2 min.", "r²SCAN single point, 6 runs: from 26 s (10 atoms, 1,584 k-points) to 1.7 min (70 atoms, 44 k-points, cell with vacuum) on 16 vCPUs (AMD EPYC), summing to 6.4 min.", "Together these used 4.3 vCPU-hours.", "These runs were for 3 cuts of its faces together."]}}